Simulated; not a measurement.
{"formula": "CsDyZnSe3", "space_group": "Cmcm", "property": "surface energy and band edges", "of": {"face": "(0 1 0)", "termination": "Cs, with 2 Se at 1.92 Å beneath it as cut"}, "method": {"name": "r²SCAN+rVV10 on a slab, with HSE06 for the band edges that are marked so", "program": "our DFT code", "known_error": "In our tests on ten faces, ionisation energies were on average 0.4 eV off in HSE06 and 0.8 in r²SCAN, and up to 1.1 and 1.7 too low (MgO), and seven faces' affinities 0.3 and 0.4 eV off on average, and up to 0.9 and 1.2; the surface energy is untested."}, "notes": ["The cut breaks 17.9 Cs–Se (3.67 Å) bonds per nm², for the two new faces together.", "The band edges leave out the 4f levels of Dy, which may really lie in the gap and set the ionisation energy or the affinity.", "The slab is bare and stoichiometric. A learned potential (PET-OMat) chose its cut and starting positions, from which r²SCAN+rVV10 relaxed it, with its middle held. A reconstruction may have been missed.", "The remaining notes are on the crystal's structure and ground state.", "Dy is calculated as trivalent, with its 4f electrons held in the core, so their moment and levels are left out. Its PAW file is pslibrary's, regenerated with an added f projector that was set by agreement with VASP.", "The gap in r²SCAN+rVV10 is usually too narrow, but the 4f levels that are left out, above all Pr's and Tb's, can really lie inside a wide gap, and make the real one narrower still."], "values": {"surface_energy_J_per_m2": 0.47, "ionisation_energy_eV": 3.36, "electron_affinity_eV": 0.84, "ionisation_energy_hse06_eV": 3.65, "electron_affinity_hse06_eV": 0.65, "gap_at_face_eV": 2.52, "tensile_surface_stress_averaged_over_directions_N_per_m": -0.2, "outer_atoms_move_out_from_slab_middle_A": {"Cs": -0.41}}, "structure": {"cell": {"a": 4.119, "b": 15.79, "c": 10.877}, "sites": [["Cs", "4c", 0, 0.259, 0.25], ["Dy", "4a", 0, 0, 0], ["Zn", "4c", 0, 0.5407, 0.25], ["Se", "4c", 0, 0.9459, 0.25], ["Se", "8f", 0, 0.3809, 0.5582]], "relaxed_in": "r²SCAN+rVV10", "starting_structure": "a measured one from the Crystallography Open Database", "slab": {"atoms": 36, "thickness_A": 23.7, "surface_cell": {"a": 4.12, "b": 10.88, "gamma": 90.0}}}, "ground_state": {"method": "r²SCAN+rVV10", "program": "our DFT code", "energy_above_hull_meV_per_atom": 0, "magnetic_order_without_4f_moments": "none"}, "notes_on_the_results": {"notes": ["Another cut of this face gives 0.39 J/m²."]}, "run_times": {"this_property": ["The learned potential PET-OMat, first guess at the structure, which DFT may not use (12 atoms): 6 s on 4 vCPUs (AMD EPYC).", "The learned potential PET-OMat, screening and relaxations of candidate slabs, 3 runs (at most 128 atoms): from 43 s (1 face) to 5.0 min (14 faces) on 16 vCPUs, summing to 6.5 min.", "Our DFT code, r²SCAN+rVV10 relaxation in a fixed cell, 8 runs (cell with vacuum): from 19 s (24 atoms, 8 k-points, 6 steps) to 1.9 min (72 atoms, 4 k-points, 5 steps) on 16 vCPUs, summing to 7.0 min.", "Our DFT code, r²SCAN+rVV10 single point, 7 runs: from 22 s (12 atoms, 40 k-points) to 81 s (24 atoms, 10 k-points, cell with vacuum) on 4 vCPUs (Intel Xeon), summing to 5.2 min.", "Our DFT code, r²SCAN+rVV10 single point, 8 runs (cell with vacuum): from 24 s (36 atoms, 10 k-points) to 2.5 min (72 atoms, 4 k-points) on 16 vCPUs (Intel Xeon), summing to 6.5 min.", "Our DFT code, r²SCAN+rVV10 single point with band energies, 4 runs (cell with vacuum): from 77 s (36 atoms, 10 k-points, bands at 21 k-points) to 3.6 min (60 atoms, 10 k-points, bands at 15 k-points) on 16 vCPUs (Intel Xeon), summing to 9.7 min.", "Our DFT code, r²SCAN+rVV10 single point with band energies, 2 runs (12 atoms, bands at 1 k-point): 20 s (24 k-points) and 26 s (48 k-points) on 4 vCPUs (Intel Xeon).", "Our DFT code, HSE06 single point with band energies (12 atoms, 48 k-points, bands at 1 k-point): 2.6 min on 16 vCPUs (AMD EPYC).", "Our DFT code, HSE06 single point, 3 runs (cell with vacuum): from 11 min (24 atoms, 6 k-points) to 76 min (36 atoms, 3 k-points) on 16 vCPUs (Intel Xeon), summing to 99 min.", "Our DFT code, HSE06 single point (48 atoms, 4 k-points, cell with vacuum): 4.3 h on 32 vCPUs (Intel Xeon).", "Together these used 172 vCPU-hours.", "These runs were for 4 cuts of its faces together."]}}